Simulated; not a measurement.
{"film": "amorphous Ga–Zn oxide (Ga:Zn = 5:1)", "defect": "one H in an oxygen vacancy", "method": "Plane-wave PAW DFT in VASP 6.6.1, with the potentials In_d, Ga_d_GW, Zn, O and H, at 450 eV, in a periodic amorphous cell of about 72 metal atoms, made self-consistent at the one k-point (¼, ¼, ¼). Each run begins with a rough one in PBEsol, which in a charged cell gives a BRMIX warning, as it starts from neutral atoms. Every run is a single point at a structure that r²SCAN relaxed in our DFT code, in a cell that a learned potential had quenched. A defect's structure is a minimum from a search about one site. It needn't be the lowest there, nor its charge the stable one. The cell has one defect for about 100 O, and a uniform background cancels any charge. Its O are matched to the perfect film's by the least movement, which also names any vacant site, and a distance from the defect is from the nearest of that site and its H. r²SCAN and LAK are meta-GGAs, and HSE06 is a screened hybrid. A quadrupole coupling, as NMR sees it, is C_Q = eQV_zz/h, where V_zz is the largest principal value in size of the electric field gradient at the nucleus, with the atoms at rest and no spin. η is that tensor's asymmetry, from 0 to 1, and near 1 the sign of C_Q means little. Q is 2.85783 for ²H, −25.58 for ¹⁷O, 772 for ¹¹⁵In, 107 for ⁷¹Ga and 122 for ⁶⁷Zn, in mb (Pyykkö, Mol. Phys. 116, 1328, 2018), the last good to 8%. The cores are frozen, so their polarisation is left out. The atoms described are any H, any hydroxyl's O, the nearest metal to any H on metal and, where electrons are trapped, the nearby metal or pair of metals whose spheres gain most s electrons in r²SCAN. Beside an H, those must also match the metals that hold the electrons in our DFT code. If that leaves no O or no metal, the most changed one is added, which is that within 4 Å whose 1s level the defect moves most, up or down. In, Ga and Zn count as bonded to O within 2.65, 2.35 and 2.5 Å, and to H within 2.45, 2.2 and 2.25, and H to O within 1.3.", "film's_making": "The film is modelled by 8 cubic, periodic and stoichiometric cells of 174 atoms, with no surface and no hydrogen of their own. A learned potential cooled each from a melt, at 10 K/ps from 1,900 to 700 K, at no pressure. r²SCAN relaxed the cells to zero pressure, though a cube keeps a shear stress of about 1 GPa, and aged them: it put a vacancy (neutral, and +2) or a proton at each O, or a hydride beside each metal atom, relaxed, undid that and relaxed again, and kept any form that was over 0.04 eV lower with no O–O or metal–metal bond. A wider search can still find lower ones. A sputtered or ALD film isn't made so, and its structure may differ.", "known_errors": "Against PySCF's r²SCAN with all electrons in 11 small molecules, the gradients at In, Ga and Zn were on average 10 to 12% too small with the usual potentials, and 2 to 4% with semicore ones, which free the next s and p shells. With either they were about 4% too small at O, and 3% too large at H. In four cells of amorphous InGaZnO₄, semicore potentials raised In's by 10%, Ga's by 9% and Zn's by 4%. No value here is corrected for that. In five defects' cells with the usual potentials, a cutoff of 600 eV or four k-points moved an element's in r²SCAN by under 1% on average. No larger cell was tried, and no second code has repeated a film.", "lab_check": "Against seven measured couplings of Zn, Ga and O in crystalline oxides and hydroxides, r²SCAN's median miss was 20%, which misses our bar of 15%, LAK's 20% and HSE06's 18%. r²SCAN's were 20 to 26% too small at three Ga, 43% at the one Zn, and up to 17% too large at three O. With semicore potentials, which we tried afterwards, its median miss was 18%. We found none at In or H, or in a film.", "series": "Quadrupole couplings: single H atoms in oxygen vacancies in amorphous Ga–Zn oxide (Ga:Zn = 5:1)", "cell": {"name": "cell 4, site 130", "atoms_with_no_defect": "Ga60 Zn12 O102", "side_Å": 12.78, "film's_density_g/cm³": 5.2}, "charge": "−1", "hydrogen_is": "H on metal", "metals_about_the_vacant_site_in_the_perfect_film": "Ga3", "atoms_within_4_Å_of_the_defect_or_described_below,_by_their_numbers_in_this_cell,_xyz_in_Å": "the vacant site: 0.56 -1.67 2.26; H 173: 0.00 0.00 0.00; Ga 3: 1.07 -2.58 3.42; Ga 44: 0.21 -1.54 0.17; Ga 55: -0.53 -0.72 3.01; O 90: -1.21 -1.69 1.47; O 166: 1.95 -2.20 0.65; O 86: 1.56 -0.71 -1.74; O 160: -0.34 2.16 -1.51; Ga 52: 0.06 -0.32 -2.68; O 144: 0.72 0.75 3.60; O 156: 0.46 2.53 1.24; Ga 33: -2.11 1.55 -1.23; O 130: 1.99 -4.16 2.67; O 111: 2.47 -1.78 4.45; O 76: -1.79 0.71 2.22; O 121: -1.73 0.01 -2.41; O 107: 2.86 0.65 0.55; O 117: -0.12 -3.93 4.14; O 74: -0.58 -2.85 -0.91; Zn 62: 2.55 1.05 -1.32; Ga 27: -2.82 -0.87 0.96; Zn 63: 1.94 1.53 2.02; Ga 20: -1.26 2.43 1.87; O 150: -1.85 -0.63 4.35; Ga 38: 2.57 -4.01 0.91; Ga 34: 1.99 0.01 4.82; Ga 21: 3.46 -1.04 0.59; O 159: -3.39 0.36 -0.33; Ga 8: 0.64 3.44 -0.38; O 95: -2.39 2.77 0.41; O 131: 3.36 0.74 3.67; O 128: 2.18 2.96 -1.49", "about_this_form": ["Its H is bonded as at charge +1, and metals nearby trap the two further electrons. Except in Ga-rich films with no In, such forms nearly always lie over their site's form at +1 in HSE06, even with the Fermi level at the conduction edge."], "nuclei": [{"nucleus": "²H of atom 173", "is": "an H on metal", "neighbours_(and_how_many_O_each_metal_has)": "Ga at 1.56 Å (3 O); nearest O at 2.44 and 2.55 Å", "C_Q_MHz": {"r²SCAN": 0.071, "LAK": 0.073, "HSE06": 0.071}, "η": {"r²SCAN": 0.04, "LAK": 0.05, "HSE06": 0.04}}, {"nucleus": "¹⁷O of atom 86", "is": "the most changed O within 4 Å", "neighbours_(and_how_many_O_each_metal_has)": "Ga at 1.81 Å (4 O), Zn at 1.95 Å (5 O), Zn at 2.06 Å (4 O)", "from_the_defect_Å": 2.44, "in_the_perfect_film": "Ga at 1.82 Å (4 O), Ga at 2.02 Å (5 O), Zn at 2.17 Å (5 O), Zn at 2.24 Å (4 O)", "moved_from_there_Å": 0.57, "in_the_perfect_film_in_r²SCAN": {"C_Q_MHz": 2.72, "η": 0.34}, "C_Q_MHz": {"r²SCAN": 4.46, "LAK": 4.32, "HSE06": 4.52}, "η": {"r²SCAN": 0.66, "LAK": 0.66, "HSE06": 0.69}}, {"nucleus": "⁷¹Ga of atom 44", "is": "the nearest metal to an H on metal", "neighbours": "O at 1.87, 1.92 and 1.93 Å; H at 1.56 Å; nearest metal Ga at 3.04 Å", "from_the_defect_Å": 1.56, "in_the_perfect_film": "O at 1.85, 1.91, 1.96, 1.96 and 2.02 Å; nearest metal Ga at 2.99 Å", "moved_from_there_Å": 0.28, "in_the_perfect_film_in_r²SCAN": {"C_Q_MHz": 11.5, "η": 0.9}, "C_Q_MHz": {"r²SCAN": -28.6, "LAK": -28.8, "HSE06": -29.1}, "η": {"r²SCAN": 0.57, "LAK": 0.57, "HSE06": 0.57}}, {"nucleus": "⁷¹Ga of atom 3", "is": "a metal with a share of the trapped electrons", "neighbours": "O at 1.92, 1.94 and 1.97 Å; nearest metal Ga at 2.48 Å", "from_the_defect_Å": 1.56, "in_the_perfect_film": "O at 1.81, 1.84, 1.85 and 1.87 Å; nearest metal Zn at 2.98 Å", "moved_from_there_Å": 0.32, "s_electrons_gained_in_r²SCAN": 0.14, "in_the_perfect_film_in_r²SCAN": {"C_Q_MHz": 13.1, "η": 0.51}, "C_Q_MHz": {"r²SCAN": 28.8, "LAK": 29.7, "HSE06": 29.8}, "η": {"r²SCAN": 0.72, "LAK": 0.79, "HSE06": 0.75}}, {"nucleus": "⁷¹Ga of atom 55", "is": "a metal with a share of the trapped electrons", "neighbours": "O at 1.89, 1.95, 2.01 and 2.06 Å; nearest metal Ga at 2.48 Å", "from_the_defect_Å": 1.63, "in_the_perfect_film": "O at 1.87, 1.88, 1.91, 1.92 and 2.03 Å; nearest metal Ga at 2.81 Å", "moved_from_there_Å": 0.52, "s_electrons_gained_in_r²SCAN": 0.08, "in_the_perfect_film_in_r²SCAN": {"C_Q_MHz": -21.2, "η": 0.45}, "C_Q_MHz": {"r²SCAN": 19.8, "LAK": 20.5, "HSE06": 20.5}, "η": {"r²SCAN": 0.71, "LAK": 0.79, "HSE06": 0.75}}], "other_atoms_within_4_Å": {"columns": "the atom (and its neighbours), its distance from the defect in Å, C_Q in MHz in the perfect film in r²SCAN, the same here in r²SCAN, LAK and HSE06, and η here in r²SCAN", "rows": ["O 90 (Ga3) 1.94 4.31 3.98 3.64 4.10 0.76", "O 166 (Ga3) 2.19 4.07 5.12 4.90 5.30 0.51", "O 160 (Ga3) 2.66 -4.35 4.54 4.32 4.72 0.89", "Ga 52 (4 O) 2.70 25.5 -28.3 -28.6 -29.4 0.92", "O 144 (Ga2Zn2) 2.78 -2.32 -1.71 -1.67 -1.79 0.72", "O 156 (Ga2Zn) 2.86 5.65 5.59 5.19 5.79 0.39", "Ga 33 (5 O) 2.89 -20.5 -18.2 -18.4 -19.0 0.62", "O 130 (Ga4, was Ga3) 2.90 3.44 3.33 3.13 3.50 0.29", "O 111 (Ga2Zn) 2.92 5.80 4.80 4.46 4.96 0.37", "O 76 (Ga4, was Ga3) 2.94 4.61 2.47 2.35 2.57 0.96", "O 121 (Ga3) 2.96 5.52 5.68 5.31 5.89 0.34", "O 107 (GaZn2) 2.98 5.18 5.20 4.79 5.36 0.49", "O 117 (Ga3) 3.02 5.49 4.78 4.43 4.98 0.25", "O 74 (Ga2Zn) 3.04 4.68 4.32 3.97 4.51 0.70", "Zn 62 (4 O) 3.05 -20.2 16.7 17.0 16.9 0.54", "Ga 27 (5 O, was 4 O) 3.10 9.1 -13.0 -13.2 -13.6 0.89", "Zn 63 (5 O) 3.19 -13.0 17.3 17.7 17.5 0.89", "Ga 20 (4 O) 3.31 13.5 11.4 11.3 11.7 0.74", "O 150 (Ga3) 3.36 5.15 4.90 4.58 5.06 0.12", "Ga 38 (4 O, was 5 O) 3.37 -10.7 16.5 16.8 17.0 0.49", "Ga 34 (5 O) 3.38 -5.7 3.4 3.4 3.6 0.55", "Ga 21 (4 O) 3.40 19.7 15.4 15.3 16.3 0.65", "O 159 (Ga3) 3.43 5.41 5.93 5.64 6.09 0.46", "Ga 8 (5 O) 3.52 7.5 -8.4 -8.4 -8.7 0.78", "O 95 (Ga3) 3.68 5.75 5.72 5.43 5.84 0.12", "O 131 (Ga3Zn) 3.95 3.65 3.57 3.39 3.73 0.40", "O 128 (Ga2Zn) 3.97 -3.49 3.86 3.63 4.02 0.87"]}, "run_times": ["r²SCAN ground state, with core levels and field gradients, in VASP, 2 runs (174 atoms): 527 to 665 s each on 16 vCPUs (Intel Xeon).", "LAK ground state, with core levels and field gradients, in VASP (174 atoms): 673 s on 16 vCPUs (Intel Xeon).", "HSE06 ground state, with core levels and field gradients, in VASP (174 atoms): 3,423 s on 16 vCPUs (AMD EPYC)."]}